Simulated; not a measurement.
{"formula": "ZnS", "space_group": "P6_3mc", "property": "the band gap as a Kohn–Sham gap plus an explicit derivative discontinuity", "method": {"name": "the GLLB-SC potential, starting from the crystal as relaxed in r²SCAN", "program": "GPAW 26.7.0", "run_in": "GLLB-SC", "in_general": "Kuisma and colleagues' potential (2010) models exact exchange, and jumps when an electron is added. It runs self-consistently on the ground state's structure, in any antiferromagnetic order, without spin–orbit coupling. Against measured gaps (Tran and Blaha's list, 2017), at measured cells, ours err by 0.35 eV without bias for 29 common s–p semiconductors. They average 0.8 eV too high for 19 wide-gap insulators, and 0.9 too low for four copper(I) compounds. GPAW gives the levels and the discontinuity, and our own scripts find the band edges. Any check in JDFTx uses pseudopotentials from an atomic solver of our own, since it can't read GPAW's files."}, "structure": {"cell": {"a": 3.806, "c": 6.245}, "sites": [["Zn", "2b", "1/3", "2/3", 0], ["S", "2b", "1/3", "2/3", 0.3743]], "relaxed_in": "r²SCAN", "starting_structure": "a measured one from the Crystallography Open Database"}, "values": {"band_gap_in_GLLB-SC_in_eV": 3.72, "excess_of_the_least_direct_gap_over_the_band_gap_in_GLLB-SC_in_eV": 0}, "notes_on_the_results": {"notes": ["Band gap in GLLB-SC, by GPAW, on the structure that r²SCAN gave: 3.72 eV, direct, at Γ.", "The Kohn–Sham levels lie 2.65 eV apart, and the derivative discontinuity raises the empty ones by 1.07 eV.", "Band gap in r²SCAN itself, by our DFT code in the ground state: 2.78 eV, direct, at Γ."]}, "run_times": {"this_calculation": ["GPAW, GLLB-SC ground state and band-edge search (4 atoms, 144 k-points): 38 s on 16 vCPUs (Intel Xeon)."]}}